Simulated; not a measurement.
{"formula": "Fe4As5O13", "space_group": "P-1", "property": "relaxed structure and formation energy", "method": {"name": "r²SCAN+U (U = 2.5 eV on Fe)", "program": "dft", "known_error": "On oxides and halides with a U in our tests, it missed measured formation enthalpies by 0.03 eV per atom and volumes by 1% on average. Its competing phases and elements may have used any of our builds. Put on one zero, their energies agreed within 0.13 meV per atom in nine of ten, but about one magnetic run in fifty ended in another state."}, "notes": ["A learned potential took the relaxation's first steps, and DFT finished it. No distortion of lower symmetry was looked for, except any that an order of spins or orbitals brings, so the crystal may be unstable against one.", "The hull is built from a list of measured and predicted phases of these elements, in the same method. Most of those were relaxed by a learned potential and then loosely by DFT, which in a few left the potential's cell as it was.", "The energies of the metals with a U, and of O₂, F₂ and Cl₂, each have a shift that is fitted to measured formation enthalpies.", "A label such as Fe1 counts that element's sites, in the structure's order.", "The formation energy is relative to Fe's fitted energy, black As (not its usual form) and O₂'s fitted energy.", "Our list of phases has no other structure of this formula, so none was compared.", "In our tests on oxides, the gap in r²SCAN with a U missed measured ones by 0.5 eV on average, and was about as often too wide as too narrow.", "r²SCAN+U can choose the wrong magnetic order, or give one to a crystal that really has none."], "caution": "Some of these results are doubtful; see the notes after them.", "structure": {"cell": {"a": 9.02, "b": 9.176, "c": 9.186, "alpha": 94.13, "beta": 115.95, "gamma": 112.76}, "sites": [["Fe", "1a", 0, 0, 0], ["Fe", "1b", 0, 0, 0.5], ["Fe", "2i", 0.2669, 0.2016, 0.3827], ["Fe", "2i", 0.3494, 0.3835, 0.8035], ["Fe", "2i", 0.4687, 0.218, 0.106], ["As", "2i", 0.1008, 0.7962, 0.3008], ["As", "2i", 0.161, 0.838, 0.8317], ["As", "2i", 0.2138, 0.4303, 0.0968], ["As", "2i", 0.2962, 0.5506, 0.5399], ["As", "2i", 0.4681, 0.0965, 0.7384], ["O", "2i", 0.0052, 0.1493, 0.3546], ["O", "2i", 0.0186, 0.3665, 0.8914], ["O", "2i", 0.0936, 0.2059, 0.6855], ["O", "2i", 0.14, 0.9697, 0.222], ["O", "2i", 0.1435, 0.2388, 0.148], ["O", "2i", 0.2186, 0.0207, 0.9709], ["O", "2i", 0.2632, 0.0658, 0.5515], ["O", "2i", 0.2922, 0.5656, 0.734], ["O", "2i", 0.3659, 0.9177, 0.8007], ["O", "2i", 0.3724, 0.4105, 0.0378], ["O", "2i", 0.376, 0.3964, 0.5819], ["O", "2i", 0.4739, 0.2441, 0.8762], ["O", "2i", 0.4908, 0.2651, 0.371]], "relaxed_in": "r²SCAN+U (U = 2.5 eV on Fe)", "before_relaxation": {"source": "a calculated one from the Materials Project", "space_group": "P1", "cell": {"a": 9.072, "b": 9.227, "c": 9.293, "alpha": 94.27, "beta": 116.38, "gamma": 111.76}, "sites": [["Fe", "1a", 0, 0, 0], ["Fe", "1a", 0.0027, 0.0002, 0.4995], ["Fe", "1a", 0.2598, 0.1935, 0.3808], ["Fe", "1a", 0.3522, 0.3822, 0.7989], ["Fe", "1a", 0.4713, 0.2238, 0.1075], ["Fe", "1a", 0.5335, 0.7783, 0.8932], ["Fe", "1a", 0.6537, 0.6211, 0.1962], ["Fe", "1a", 0.7423, 0.8065, 0.6174], ["As", "1a", 0.1027, 0.7931, 0.3034], ["As", "1a", 0.1646, 0.8379, 0.8344], ["As", "1a", 0.2134, 0.4319, 0.0952], ["As", "1a", 0.3045, 0.5527, 0.539], ["As", "1a", 0.4753, 0.0924, 0.7425], ["As", "1a", 0.5282, 0.9081, 0.2597], ["As", "1a", 0.6992, 0.4462, 0.4551], ["As", "1a", 0.7928, 0.5684, 0.9045], ["As", "1a", 0.8455, 0.1683, 0.1657], ["As", "1a", 0.9038, 0.2067, 0.6951], ["O", "1a", 0.0111, 0.1575, 0.3553], ["O", "1a", 0.0212, 0.3759, 0.8875], ["O", "1a", 0.1006, 0.2102, 0.6886], ["O", "1a", 0.1354, 0.2397, 0.1442], ["O", "1a", 0.1429, 0.967, 0.2211], ["O", "1a", 0.2308, 0.0291, 0.9785], ["O", "1a", 0.2764, 0.0673, 0.553], ["O", "1a", 0.2878, 0.5625, 0.7279], ["O", "1a", 0.3682, 0.912, 0.799], ["O", "1a", 0.3781, 0.4036, 0.0409], ["O", "1a", 0.3848, 0.3946, 0.5829], ["O", "1a", 0.4801, 0.2609, 0.3438], ["O", "1a", 0.4828, 0.2411, 0.89], ["O", "1a", 0.5183, 0.736, 0.6359], ["O", "1a", 0.5215, 0.7567, 0.1213], ["O", "1a", 0.6239, 0.6041, 0.4147], ["O", "1a", 0.6275, 0.0899, 0.1915], ["O", "1a", 0.6276, 0.5866, 0.9603], ["O", "1a", 0.7131, 0.4323, 0.2637], ["O", "1a", 0.731, 0.9382, 0.4485], ["O", "1a", 0.7835, 0.9809, 0.0284], ["O", "1a", 0.8636, 0.0343, 0.7787], ["O", "1a", 0.8691, 0.7623, 0.8571], ["O", "1a", 0.9064, 0.7893, 0.3114], ["O", "1a", 0.9874, 0.6251, 0.112], ["O", "1a", 0.995, 0.8458, 0.6468]]}}, "values": {"formation_energy_eV_per_atom": -1.505, "energy_above_hull_meV_per_atom": 0, "band_gap_eV": 1.18, "gap_is_direct": false, "least_direct_gap_eV": 1.19, "density_g_per_cm3": 4.44, "volume_Å3_per_atom": 13.71, "magnetic_order": "ferrimagnetic", "kind_of_order_is_decided_in_this_method": false, "net_moment_μB_per_formula_unit": 4.0, "dimensions_of_bonding": 3, "is_polar": false, "nearest_neighbours_Å": {"As–O": 1.75, "Fe–O": 1.93}, "neighbours": {"Fe1, Fe2 and Fe3": "6 O at 1.93 to 2.11 Å [FeO₆ octahedron, angles 78 to 114°]", "Fe4": "6 O at 1.95 to 2.17 Å [FeO₆ octahedron, uneven bonds, angles 75 to 102°]", "Fe5": "6 O at 1.99 to 2.35 Å [FeO₆ octahedron, uneven bonds, angles 72 to 102°]", "As1, As2, As3, As4 and As5": "3 O at 1.75 to 1.86 Å [AsO₃ trigonal pyramid]", "O1, O3, O4, O5, O6, O7, O8, O11 and O12": "1 As at 1.75 to 1.81 Å and 2 Fe at 1.95 to 2.16 Å", "O2": "2 As at 1.77 and 1.79 Å (137° apart)", "O9": "2 As at 1.82 and 1.86 Å (132° apart) and 1 Fe at 2.23 Å", "O10": "1 As at 1.80 Å and 3 Fe (1 at 2.06, 1 at 2.17 and 1 at 2.27 Å)", "O13": "1 As at 1.77 Å and 2 Fe at 1.93 and 2.35 Å"}, "shortest_distances_of_other_pairs_Å": {"Fe–Fe": 3.08}, "lowest_mixture_of_other_formulas": [{"formula": "As2O3", "space_group": "P2_1/c", "share_of_atoms": 0.341, "formation_energy_eV_per_atom": -1.354, "structure_is_from": "the Materials Project"}, {"formula": "Fe2O3", "space_group": "R-3c", "share_of_atoms": 0.341, "formation_energy_eV_per_atom": -1.703, "structure_is_from": "the Materials Project"}, {"formula": "FeAs2O4", "space_group": "P4_2/mbc", "share_of_atoms": 0.318, "formation_energy_eV_per_atom": -1.424, "structure_is_from": "the Materials Project"}], "energy_above_that_mixture_meV_per_atom": -10}, "measured": ["Measured at an unlisted temperature: a = 8.924 Å, b = 9.103 Å, c = 9.145 Å, α = 94.26°, β = 115.98° and γ = 112.41° (Hawthorne, The Canadian Mineralogist 23, 675, 1985; COD 9004184). The relaxed volume is 2.1% larger. In the measured cell, the relaxed fractional coordinates put every atom within 0.04 Å of its measured place.", "Measured: density 4.3 g/cm³ (schneiderhöhnite, measured specific gravity).", "Measured: density 4.3 g/cm³ (schneiderhöhnite).", "Measured: volume 13.43 Å³/atom (diffraction)."], "notes_on_the_results": {"notes": ["The crystal's relaxation began in space group P1 with 44 atoms in the primitive cell, and ended within 0.03 Å of the higher symmetry of space group P-1.", "Through their 6 O, Fe1 to Fe3 each share edges with 2 Fe, and corners with 2 Fe (Fe–O–Fe 120 to 126°) and 6 As. Through its 6 O, Fe4 shares edges with 3 Fe and 1 As, and corners with 2 Fe (Fe–O–Fe 123 to 126°) and 4 As. Through its 6 O, Fe5 shares edges with 2 Fe and 1 As, and corners with 2 Fe (Fe–O–Fe 120 to 121°) and 5 As. Through its 3 O, As1 shares corners with 4 Fe and 1 As (As–O–As 137°). Through their 3 O, As2, As3 and As5 each share corners with 5 Fe and 1 As (As–O–As 132 to 137°). Through its 3 O, As4 shares edges with 2 Fe, and corners with 2 Fe.", "The relaxed crystal is itself among the listed phases, one from the Materials Project, and the Materials Project or the COD lists a sample in its space group.", "The magnetic order is undecided, since the lowest states are too close to rank with confidence.", "Occupations of the d shells' natural orbitals, out of 1 for each spin, with U = 2.5 eV on Fe: Fe1, majority 1.00 × 3, 0.99 × 2 and minority 0.27, 0.24, 0.10, 0.08, 0.07; Fe2, majority 1.00 × 3, 0.99 × 2 and minority 0.28, 0.24, 0.10, 0.09, 0.06; Fe3, majority 1.00 × 3, 0.99 × 2 and minority 0.25, 0.23, 0.12, 0.10, 0.07; Fe4, majority 1.00 × 3, 0.99 × 2 and minority 0.26, 0.24, 0.12, 0.08, 0.07. Other sites are left out.", "The electrons with a U may settle in several states, and this is the lowest that a search found in this cell.", "The band gap is indirect, from Γ to the zone-boundary point k = (0.5, 0, −0.5). Both edges of the gap belong to the minority spin. The least direct gap within one spin lies at the zone-boundary point k = (0, 0.5, 0). Here k is in the reciprocal axes of the conventional cell."]}, "run_times": {"relaxation_and_ground_state": ["The learned potential PET-OMat, first guess at the structure, which DFT may not use (44 atoms): 21 s on 4 vCPUs (AMD EPYC).", "r²SCAN+U single point, 65 runs: from 13 s (44 atoms, 12 k-points, spin-polarised, light settings) to 2.8 min (88 atoms, 12 k-points, spin-polarised, light settings) on 16 vCPUs, summing to 93 min.", "r²SCAN+U search for the lowest filling of the orbitals, 2 runs (44 atoms, 8 k-points, spin-polarised, light settings): 69 s to 13 min each on 16 vCPUs (Intel Xeon).", "r²SCAN+U relaxation, 6 runs (spin-polarised): from 4.2 min (44 atoms, 4×4×4 k-mesh, 2 steps) to 26 min (88 atoms, 12 k-points, 13 steps) on 16 vCPUs (Intel Xeon), summing to 59 min.", "r²SCAN+U single point with band energies, 2 runs (44 atoms, 4×4×4 k-mesh, spin-polarised): 1.7 min (bands at 37 k-points) and 2.6 min (bands at 96 k-points) on 16 vCPUs (AMD EPYC).", "Together these used 45 vCPU-hours."]}}